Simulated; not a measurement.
{"formula": "SiSeS", "space_group": "C2/m", "property": "point defect", "of": {"defect": "P on Si's site"}, "method": {"name": "r²SCAN+rVV10 supercell at one k-point, searched from several starting structures in PBEsol, corrected for its size, and set against HSE06's band edges", "program": "VASP 6.6.1, with our DFT code for the band edges and the permittivity, and pydefect 0.10.1 for the correction", "known_error": "Twenty donors' levels were 0.15 eV from measured ones on average, but the seven deeper than 0.1 eV were 0.4 off and the worst 1.4; formation energies were 0.5 eV off for Schottky and Frenkel pairs, nearly all in halides, and a like calculation of neutral oxygen vacancies was 0.8 eV off."}, "notes": ["Charges from +1 to −1 were calculated, in a supercell of 48 atoms whose images lie 11.4 Å apart. There, at one mean-value k-point, away from Γ, VASP relaxed eleven defect structures with PBEsol, and then, with r²SCAN+rVV10, the best at each charge that the defect held. A relaxation stops, often at its first step in the second functional, once it is predicted to gain under 4 meV more in the first or 8 meV in the second, and that gain is counted. One that runs out of steps may have up to 50 meV left. The size correction (after Kumagai and Oba) uses a static permittivity of 3.7 to 8.4 by axis.", "The remaining notes are on the crystal's structure and ground state.", "The gap in r²SCAN+rVV10 is typically 20 to 30% too narrow, by our tests."], "caution": "Some of these results are doubtful; see the notes after them.", "values": {"host_band_gap_eV": 3.14, "stable_charges": [1, 0, -1], "transition_levels": [{"charges": "+1/0", "above_valence_band_eV": 1.52, "below_conduction_band_eV": 1.62}, {"charges": "0/-1", "above_valence_band_eV": 2.0, "below_conduction_band_eV": 1.14}], "formation_energy_with_fermi_level_at_valence_band_top_eV": {"+1": -0.36, "0": 1.16, "-1": 3.15}, "formation_energy_with_fermi_level_in_mid_gap_eV": 1.16, "growth_for_these_energies": {"favours_the_defect": "most", "chemical_potentials_from_elements_at_0_K_eV": {"P": -0.16, "Si": -1.5}, "in_equilibrium_with": ["the phases into which the crystal would decompose, in its place", "solid SiSe₂ (structure by analogy)", "solid P₂Se₇ (structure by analogy)", "solid P₂Se₃ (structure by analogy)"]}, "unpaired_electrons": {"+1": 0, "0": 1, "-1": 0}, "capture_of_a_carrier": {"charge_before": 1, "captures": "electron", "zero_phonon_line_eV": 1.62, "relaxation_energy_eV": 0.45, "mean_phonon_energy_meV": 35, "huang_rhys_factor": 12.8, "classical_barrier_to_nonradiative_capture_eV": 0.77, "emission_peak_if_radiative_eV": 1.17, "emission_width_at_300_K_eV": 0.38}}, "structure": {"cell": {"a": 11.296, "b": 5.684, "c": 5.688, "beta": 120.38}, "sites": [["Si", "4g", 0, 0.2439, 0], ["Se", "4i", 0.3734, 0, 0.6543], ["S", "4i", 0.1137, 0, 0.9046]], "relaxed_in": "r²SCAN+rVV10", "starting_structure": "a calculated one from the Open Quantum Materials Database"}, "ground_state": {"method": "r²SCAN+rVV10", "program": "our DFT code", "energy_above_hull_meV_per_atom": 15, "magnetic_order": "none"}, "notes_on_the_results": {"notes": ["Aligned by the mean electrostatic potential, HSE06's valence-band top lies 0.38 eV below r²SCAN+rVV10's, and its conduction-band bottom 0.28 eV above r²SCAN+rVV10's, whose gap is 2.49 eV with the supercell's settings. Unless it is said below, a deep level stays put while those edges move, so its depth changes by that edge's shift.", "At a charge of +1, it has 2 S at 2.06 Å and 2 Se at 2.23 Å, where Si had 2 S at 2.14 Å and 2 Se at 2.28 Å. At a charge of 0, with one unpaired electron and 90% of the atoms' spin on one P, two Se and two S, it has 2 S at 2.15 Å and 2 Se at 2.36 Å, where Si had 2 S at 2.14 Å and 2 Se at 2.28 Å. At a charge of −1, it has 2 S at 2.19 to 2.25 Å and 1 Se at 2.30 Å, where Si had 2 S at 2.14 Å and 2 Se at 2.28 Å (of which 1 Se is now 2.88 Å away), and lies 0.7 Å off the site, and 2 Se atoms have moved 0.6 to 0.8 Å off their sites.", "These energies put the crystal 15 meV per atom above its competing phases of other formulas, which is within the functional's error, so it is taken as level with them, which narrows the chemical potentials' range or fixes them.", "At a charge of +1 the defect can capture an electron from the conduction-band bottom, which frees 1.62 eV. The atoms then move, by 2.2 amu^½ Å in mass-weighted distance, and give 0.45 eV to phonons, so the emission peaks at 1.17 eV. Of that relaxation, 0.08 eV is the correction for the cell's size, mostly for the ions' polarisation beyond it. The motion and its forces are only those within the cell. By the forces that set off that motion, the phonons' mean energy is 35 meV, and so the Huang–Rhys factor is 13. That makes the band 0.29 eV wide at half its height in the cold, and 0.38 eV at 300 K. The two states' parabolas cross 0.77 eV up, which is the classical barrier to capture without light. Any error in HSE06's gap passes into these energies. Stiff modes rule the phonons' mean energy, so the Huang–Rhys factor is a lower bound. In our tests in GaN, this method's emission peaks were 0.15 to 0.9 eV too low.", "At a charge of −1 at least one starting structure didn't settle, or rearranged the whole cell, and is left out.", "With the Fermi level less than 0.36 eV above the valence-band top its energy is below zero, so it would form until it had pushed the Fermi level back.", "Only the nearest neighbours are listed, so longer bonds may be left out. HSE06 often makes so wide a gap too narrow, by a few tenths of an eV or, in the widest, by over 2 eV, so levels may lie further from one edge or both than is given, and one just inside the true gap may be missed. The edges' error also passes into the formation energies of charged states, and of those with a shallow or localised carrier."]}, "run_times": {"this_property": ["Our DFT code, r²SCAN single point, 2 runs (6 atoms): 7 s (60 k-points) and 10 s (245 k-points) on 4 vCPUs (AMD EPYC).", "Our DFT code, r²SCAN single point with band energies, 4 runs (6 atoms): from 6 s (60 k-points, bands at 15 k-points) to 10 s (60 k-points, bands at 118 k-points) on 4 vCPUs (AMD EPYC), summing to 30 s.", "Our DFT code, HSE06 single point with band energies, 2 runs (6 atoms, 60 k-points): 33 s (bands at 3 k-points) and 37 s (bands at 1 k-point) on 16 vCPUs (AMD EPYC).", "Our DFT code, r²SCAN DFPT Γ-point phonons, permittivity and Born charges with their ground state (6 atoms, 120 k-points, further k-points of its own for the field's response): 21 s on 16 vCPUs (AMD EPYC).", "pydefect, finite-size charge corrections, 11 runs: 2 to 3 s each on 4 vCPUs (AMD EPYC), summing to 31 s.", "Its runs, timed or not, include those on the perfect crystal, and any on an element, but not those behind its hull of competing phases."]}}